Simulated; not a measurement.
{"formula": "Y2RhIrAl", "space_group": "Imm2", "property": "phonon-limited electrical resistivity", "method": {"name": "Harmonic phonons and their coupling to the electrons by linear response in r²SCAN, without spin–orbit coupling, and then the Boltzmann equation, whose result our own script scales to the converged plasma energy", "program": "dft", "known_error": "In our tests it gave 0.35 to 1.6 times the measured resistivities of 37 compounds, and typically 0.85 times."}, "notes": ["Rh and Ir are ordered here on sites with like surroundings, over which a real sample may mix them at random. The resistivity is the ordered model's. Scattering by disorder is left out, and can far outweigh the phonons', so the disordered alloy's may be many times higher.", "The mesh of phonons stands for a supercell 12 Å wide. The electrons' smearing of 0.4 eV, with which the phonons were calculated, can hide a weak charge-density wave. For the sums over the Fermi surface, the phonons and their coupling were interpolated onto a much denser mesh.", "The resistivity that is given without an axis is the inverse of the conductivity's mean over directions, the mean free path is a mean too, and the plasma energy a root mean square.", "Spin–orbit coupling is left out, which may matter with Ir.", "In our tests on 20 superconductors, λ in r²SCAN was typically 1.5 times the value inferred from experiment."], "caution": "Some of these results are doubtful; see the notes after them.", "structure": {"cell": {"a": 4.077, "b": 8.465, "c": 5.833}, "sites": [["Y", "4d", 0, 0.3019, 0], ["Rh", "2a", 0, 0, 0.2526], ["Ir", "2a", 0, 0, 0.7408], ["Al", "2b", 0, 0.5, 0.4956]], "relaxed_in": "r²SCAN", "starting_structure": "a calculated one from the Open Quantum Materials Database"}, "values": {"resistivity_300K_microohm_cm": 41, "resistivity_by_axis_300K_microohm_cm": {"a": 21, "b": 67, "c": 89}, "resistivity_rise_300K_percent_per_K": 0.35, "resistivity_77K_microohm_cm": 7.4, "resistivity_of_8nm_wire_along_best_of_three_axes_300K_microohm_cm": 27, "current_weighted_mean_free_path_300K_nm": 5.4, "drude_lifetime_300K_fs": 9.7, "electronic_thermal_conductivity_by_wiedemann_franz_300K_W_per_m_K": 18, "plasma_energy_eV": 3.5, "plasma_energy_by_axis_eV": {"a": 4.9, "b": 2.7, "c": 2.4}, "root_mean_square_fermi_speed_1e6_m_per_s": 0.44, "states_of_both_spins_at_fermi_level_per_eV_per_atom": 0.5, "electron_phonon_coupling_lambda": 0.52, "transport_electron_phonon_coupling": 0.46, "phonon_energy_below_which_half_of_the_transport_coupling_lies_meV": 13, "phonon_energy_below_which_half_of_the_resistivity_at_77K_lies_meV": 12}, "ground_state": {"method": "r²SCAN", "program": "dft", "energy_above_hull_meV_per_atom": 0, "magnetic_order": "none"}, "notes_on_the_results": {"notes": ["In μΩ cm, the resistivity is 1207 times the transport coupling, λ_tr, over the square of the plasma energy in eV, times 0.97 for how fully 300 K excites the phonons, and times 0.94 for the rest: the current favours the states that scatter least, and the bands change within kT of the Fermi level. The rise with temperature and the value at 77 K are by Ziman's formula, which at 77 K lay 10 to 80% above the full Boltzmann equation in our tests.", "The wire is a square one along a, the best of three directions at right angles, whose walls scatter every electron diffusely. Wires in other directions may differ: in our two tests on cubic metals, they gave up to 7% more in NiAl, and about twice as much in ReO₃.", "The mean free path isn't scaled to the converged plasma energy, and its convergence with the mesh for the Fermi surface wasn't checked. With an eighth of the points on the mesh for the Fermi surface, the resistivity comes out within 1%, and the wire's differs by under 1%. The full mesh's density of states is within 3% of the converged one. The phonons' own mesh wasn't refined. At q = (0, 0.5, 0.5) and q = (0.5, 0.5, 0) in the reciprocal axes of the cell that is given, where a distortion would double the primitive cell, the phonons are merely interpolated, so an instability there could be missed."]}, "run_times": {"this_property": ["r²SCAN single point, 2 runs (5 atoms): 10 s (96 k-points) and 20 s (864 k-points) on 4 vCPUs (Intel Xeon).", "r²SCAN relaxation (5 atoms, 576 k-points, 2 steps): 12 s on 16 vCPUs (AMD EPYC).", "r²SCAN DFPT electron–phonon coupling with its ground state, Boltzmann resistivity and Eliashberg equations (5 atoms, 432 k-points, 16-point q-mesh, 8,192-point fine k- and q-mesh): 44 min on 60 vCPUs (Intel Xeon).", "Together these used 44 vCPU-hours."]}}